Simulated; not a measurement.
{"formula": "Pb5O4(SO4)", "space_group": "P2_1/c", "property": "point defect", "of": {"defect": "Tl on Pb's site", "site": ["Pb", "4e", 0.3772, 0.0618, 0.6156]}, "method": {"name": "DD-RSH-CAM supercell at one k-point, with the atoms held where r²SCAN left them after a search in PBEsol, and corrected for its size", "program": "VASP 6.6.1, with our DFT code for the band gap and the permittivities, and pydefect 0.10.1 for the correction", "known_error": "Four deep acceptors' levels were 0.4 to 1.2 eV deeper than measured."}, "notes": ["Charges from +1 to −1 were calculated, in a supercell of 112 atoms whose images lie 13.6 Å apart. There, at one mean-value k-point, away from Γ, VASP relaxed eleven defect structures with PBEsol, and then, with r²SCAN, the best at each charge that the defect held. A relaxation stops, often at its first step in the second functional, once it is predicted to gain under 4 meV more in the first or 8 meV in the second, and that gain is counted. One that runs out of steps may have up to 50 meV left. The size correction (after Kumagai and Oba) uses a static permittivity of 14 to 22 by axis. Of three sites it is on the one that is lowest at a charge of −1, by 0.04 and 0.13 eV in PBEsol. Its other charges were started only there, and on another site its levels may differ. Of the five sites that Pb has, only three were calculated.", "VASP then ran DD-RSH-CAM on four of the defect's structures and on the perfect cell, with the atoms held. Those are the states that were stable in r²SCAN or might become so, and the hybrid hasn't tested any other charge. The valence-band top is the perfect cell's highest level, moved by r²SCAN's step from its k-point to the true top, and the gap of 4.3 eV is DD-RSH-CAM's by our DFT code. These values leave out spin–orbit coupling, which narrows the ground state's gap by 0.13 eV. DD-RSH-CAM's share of exact exchange falls from 100% at short range to 22% at long range, which is the inverse of the crystal's electronic permittivity, and is half way between at 0.4 Å.", "Spin–orbit coupling is left out, and could move a level in the 6p shell of Tl by half an eV or more, though hardly one in its 6s shell.", "Only the nearest neighbours are listed, so longer bonds may be left out.", "In our tests on nine oxides of Zn, Cd or main-group metals, DD-RSH-CAM's gap was always wider than the measured one, by 0.7 eV on average. So this gap may be too wide, and levels may lie nearer one edge or both than is given.", "The remaining notes are on the crystal's structure and ground state.", "The gap in r²SCAN is typically 20 to 30% too narrow, by our tests.", "With spin–orbit coupling a gap in r²SCAN is usually too narrow, so it needn't be nearer the real one than the gap without."], "caution": "Some of these results are doubtful; see the notes after them.", "structure": {"cell": {"a": 7.324, "b": 11.988, "c": 11.62, "beta": 91.23}, "sites": [["Pb", "4e", 0.1039, 0.2382, 0.3824], ["Pb", "4e", 0.1226, 0.5901, 0.8925], ["Pb", "4e", 0.1363, 0.5856, 0.3804], ["Pb", "4e", 0.3764, 0.7484, 0.6184], ["Pb", "4e", 0.3772, 0.0618, 0.6156], ["S", "4e", 0.3579, 0.0988, 0.1527], ["O", "4e", 0.1331, 0.7325, 0.4929], ["O", "4e", 0.1319, 0.0841, 0.4902], ["O", "4e", 0.1422, 0.668, 0.2107], ["O", "4e", 0.2025, 0.1757, 0.1259], ["O", "4e", 0.3244, -0.0104, 0.0993], ["O", "4e", 0.3741, 0.0863, 0.2808], ["O", "4e", 0.3904, 0.5946, 0.005], ["O", "4e", 0.4709, 0.6514, 0.3887]], "relaxed_in": "r²SCAN", "starting_structure": "a measured one from the Crystallography Open Database"}, "values": {"host_band_gap_eV": 4.26, "stable_charges": [1, -1], "transition_levels": [{"charges": "+1/-1", "above_valence_band_eV": 1.34, "below_conduction_band_eV": 2.91}]}, "ground_state": {"method": "r²SCAN", "program": "our DFT code", "energy_above_hull_meV_per_atom": 0, "magnetic_order": "none"}, "notes_on_the_results": {"notes": ["As the Fermi level rises through the gap, the defect's charge goes from +1 to −1. (+1/−1) lies 1.34 eV above the valence-band top and 2.91 eV below the conduction-band bottom. It takes more than one electron at once (negative U), and there the charge 0 lies 0.13 eV higher.", "Counting from the valence-band top, the study from r²SCAN's energies, in HSE06's gap of 3.4 eV, has (+1/0) unsettled at 0.69 eV; (0/−1) at 1.05 eV. That puts (0/−1) 2.40 eV below HSE06's conduction-band bottom. That study's energy at a charge of 0 isn't plain r²SCAN's, whose self-interaction tends to spread a carrier. The trapped hole's energy is taken from its orbital, as calculated in the same structure without that carrier.", "At a charge of −1, it has 4 O at 2.49 to 2.98 Å, where Pb had 4 O at 2.26 to 2.80 Å. At a charge of +1, it has 5 O at 2.20 to 2.42 Å, where Pb had 3 O at 2.26 to 2.30 Å, and lies 0.6 Å off the site, and one O atom has moved 0.8 Å towards the defect's site.", "At a charge of +1, DD-RSH-CAM leaves a force of 0.8 eV/Å, net of any in the perfect cell, on an atom, so that state might gain up to some tenths of an eV by relaxing. With self-interaction taken out, the study in r²SCAN traps a hole 1.05 eV from the valence-band top, at a charge of 0. Methods can differ by half an eV or more on such a carrier, even on one structure.", "The remaining notes are on the crystal's structure and ground state.", "The ground state's band edges weren't searched for again with spin–orbit coupling, so its gap with that may be too wide."]}, "run_times": {"this_property": ["Our DFT code, r²SCAN DFPT permittivity and Born charges with their ground state (56 atoms, 16 k-points, further k-points of its own for the field's response): 1.9 min on 16 vCPUs (Intel Xeon).", "Our DFT code, RPA@r²SCAN dielectric matrix at one q-point with its ground state (56 atoms, 2 k-points, 4,255 empty bands, 100 eV screening cutoff): 13 min on 16 vCPUs (Intel Xeon).", "Our DFT code, DD-RSH-CAM single point (56 atoms, 6 k-points): 3.2 min on 32 vCPUs (AMD EPYC).", "Our DFT code, DD-RSH-CAM's screened stand-in single point with band energies (56 atoms, 6 k-points, bands at 1 k-point): 6.0 min on 32 vCPUs (Intel Xeon).", "Our DFT code, r²SCAN single point, 2 runs (56 atoms): 18 s (8 k-points) and 55 s (40 k-points) on 16 vCPUs (Intel Xeon).", "Our DFT code, HSE06 single point with band energies (56 atoms, 6 k-points, bands at 1 k-point): 5.1 min on 32 vCPUs (Intel Xeon).", "Our DFT code, r²SCAN single point with band energies (56 atoms, 24 k-points, bands at 4 k-points): 36 s on 16 vCPUs (Intel Xeon).", "Our DFT code, r²SCAN DFPT Γ-point phonons, permittivity and Born charges with their ground state (56 atoms, 16 k-points, further k-points of its own for the field's response): 11 min on 16 vCPUs (Intel Xeon).", "pydefect, finite-size charge corrections, 19 runs: 2 to 5 s each on 4 vCPUs, summing to 56 s.", "Its runs, timed or not, include those on the perfect crystal, and the semilocal search for the defect's structures."]}}